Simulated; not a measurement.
{"formula": "La2Pt4AuSi3", "space_group": "P-4m2", "property": "plasma frequency and Fermi velocity", "method": {"name": "r²SCAN", "program": "The DFT code and BoltzTraP2 26.3.1", "known_error": "In our tests on 28 metals, its plasma frequencies missed the measured ones by 13% in the median and were mostly too high, most of all in the magnets Fe and FeSn, at 1.7 and 2.6 times the measured."}, "notes": ["BoltzTraP2 interpolated the bands from 276 irreducible k-points. The sums over the Fermi surface are at 300 K, without spin–orbit coupling. The plasma frequency is Drude's, unscreened. All electrons are taken to have one mean free path λ, which isn't calculated. Correlations that make electrons heavier are left out."], "structure": {"cell": {"a": 4.324, "c": 10.204}, "sites": [["La", "2g", 0, 0.5, 0.2552], ["Pt", "1a", 0, 0, 0], ["Pt", "1b", 0.5, 0.5, 0], ["Pt", "2g", 0, 0.5, 0.6501], ["Au", "1c", 0.5, 0.5, 0.5], ["Si", "1d", 0, 0, 0.5], ["Si", "2g", 0, 0.5, 0.8799]], "relaxed_in": "r²SCAN", "starting_structure": "a calculated one from the Alexandria database"}, "values": {"plasma_frequency_eV": 4.33, "rms_fermi_velocity_1e5_m_per_s": 5.72, "resistivity_times_mean_free_path_1e-16_ohm_m2": 15.7, "lowest_plasma_frequency_eV": 2.62, "highest_plasma_frequency_eV": 4.97, "resistivity_times_mean_free_path_along_best_axis_1e-16_ohm_m2": 11.9, "resistivity_times_mean_free_path_along_worst_axis_1e-16_ohm_m2": 43.1}, "ground_state": {"method": "r²SCAN", "program": "dft", "energy_above_hull_meV_per_atom": 87, "magnetic_order": "none"}, "notes_on_the_results": {"notes": ["The plasma frequency is 4.97 eV in the ab plane and 2.62 along c, with a root mean square of 4.33. On their own k-mesh, these sums have 0.42 states per eV and atom at the Fermi level.", "The resistivity times λ is 11.9 × 10⁻¹⁶ Ω m² in the ab plane and 43.1 along c, with a harmonic mean of 15.7."]}, "run_times": {"this_property": ["r²SCAN single point with band energies (10 atoms, 256 k-points, bands at 50 k-points): 26 s on 4 vCPUs (Intel Xeon).", "r²SCAN single point with band energies, 4 runs (10 atoms, 256 k-points): from 12 s (bands at 126 k-points) to 34 s (bands at 320 k-points) on 16 vCPUs (AMD EPYC), summing to 83 s.", "BoltzTraP2, band interpolation and Boltzmann transport, 3 runs (10 atoms, 8 bands): from 4 s (126 irreducible k-points) to 6 s (50 irreducible k-points) on 4 vCPUs (Intel Xeon), summing to 15 s.", "Together these used 25 vCPU-minutes."]}}